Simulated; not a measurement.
{"formula": "Sc5Ir4Pd", "space_group": "P4/mmm", "property": "electric field gradients and quadrupole couplings", "method": {"name": "r²SCAN", "program": "our DFT code", "known_error": "These runs use's own PAW data, which differ from the ground state's."}, "notes": ["The gradients are for atoms at rest. Vzz is the tensor's principal value of largest size. A coupling is the size of eQVzz/h, for the isotope's tabulated quadrupole moment Q (Stone, IAEA, INDC(NDS)-0833, 2021). A site's number counts its element's sites in the structure's order.", "Spin–orbit coupling is left out, which can move the gradients at and beside Ir. In our tests it moved some heavy elements' by next to nothing, and Bi's in Bi₂Se₃ by over half."], "caution": "Some of these results are doubtful; see the notes after them.", "values": {"sites": {"Sc1": {"Vzz_1e21_V_per_m2": -1.0, "asymmetry": 0.0, "isotope": "45Sc", "quadrupole_coupling_size_MHz": 5.35, "highest_NQR_line_MHz": 1.15}, "Sc2": {"Vzz_1e21_V_per_m2": -0.96, "asymmetry": 0.0, "isotope": "45Sc", "quadrupole_coupling_size_MHz": 5.1, "highest_NQR_line_MHz": 1.09}, "Sc3": {"Vzz_1e21_V_per_m2": -0.94, "asymmetry": 0.0, "isotope": "45Sc", "quadrupole_coupling_size_MHz": 4.99, "highest_NQR_line_MHz": 1.07}, "Ir1": {"Vzz_1e21_V_per_m2": 10.2, "asymmetry": 0.0, "Vzz_axis": "along c", "isotope": "191Ir", "quadrupole_coupling_size_MHz": 201, "highest_NQR_line_MHz": 101}, "Ir2": {"Vzz_1e21_V_per_m2": 8.38, "asymmetry": 0.0, "Vzz_axis": "along c", "isotope": "191Ir", "quadrupole_coupling_size_MHz": 165, "highest_NQR_line_MHz": 82.7}, "Pd": {"Vzz_1e21_V_per_m2": -0.55, "asymmetry": 0.0, "isotope": "105Pd", "quadrupole_coupling_size_MHz": 8.83, "highest_NQR_line_MHz": 2.65}}}, "structure": {"cell": {"a": 3.162, "c": 16.843}, "sites": [["Sc", "1a", 0, 0, 0], ["Sc", "2g", 0, 0, 0.196], ["Sc", "2g", 0, 0, 0.3931], ["Ir", "2h", 0.5, 0.5, 0.0983], ["Ir", "2h", 0.5, 0.5, 0.2966], ["Pd", "1d", 0.5, 0.5, 0.5]], "relaxed_in": "r²SCAN", "starting_structure": "a calculated one from the Alexandria database"}, "ground_state": {"method": "r²SCAN", "program": "our DFT code", "energy_above_hull_meV_per_atom": 4, "magnetic_order": "none"}, "notes_on_the_results": {"notes": ["By Löwdin's projections in our DFT code, Ir1's d orbitals hold 8.12 electrons, and dxy + dx²−y² − (dxz + dyz)/2 − dz² is −0.05, with z along the axis of Vzz; Ir2's d orbitals hold 8.12 electrons, and dxy + dx²−y² − (dxz + dyz)/2 − dz² is −0.08, with z along the axis of Vzz. These counts move charge from anions to cations, so they compare only between sites with like neighbours, and to about 0.03 electron. A positive imbalance makes Vzz more positive, but uneven p orbitals, which aren't counted, often outweigh it.", "The gradient at Pd is what is left of large parts that cancel. In our repeats of gradients over 0.3 × 10²¹ V/m² that passed our other checks, our DFT code's and VASP's sizes differed by over a quarter at 3 of 36 sites of Pd.", "The gradient at Ir1 and Ir2 is less sure than the known error says.", "At Sc1, Sc2, Sc3 and Pd, a coarser mesh of k-points may change the gradient by up to a quarter, or by 0.04 × 10²¹ V/m² where it is small."]}, "run_times": {"this_property": ["Our DFT code, r²SCAN single point with electric field gradients (10 atoms, 2,352 k-points): 2.3 min on 4 vCPUs (Intel Xeon).", "Our DFT code, r²SCAN single point with electric field gradients on a coarser k-mesh as a check (10 atoms, 1,176 k-points): 3.0 min on 4 vCPUs (Intel Xeon).", "Our DFT code, r²SCAN single point (10 atoms, 484 k-points): 22 s on 4 vCPUs (AMD EPYC).", "Together these used 23 vCPU-minutes."]}}